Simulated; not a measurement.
{"material": "amorphous Si₉₁H₉ at 2.272 g/cm³", "nominal_atomic_percent": {"H": 9.0, "Si": 91.0}, "how_its_cells_were_made": "Learned potentials (NEPs) cooled 6 melts of about 110 atoms (starting temperature 2000 to 2100 K) at 4.5 to 290 K/ps, at the stated density. Of several coolings of each, the amorphous one of lowest energy was annealed by the learned potential PET-MAD. The amorphous ones were 4 from NEP89 and 2 from the NEP fitted to PBEsol. VASP, in r²SCAN+rVV10 without spin, then relaxed each glass's atoms at 0 K. Springs hindered gas molecules from forming while it was hot. The density is an input. So fast a quench leaves far more dangling bonds than a real film has, and the composition may really crystallise or unmix.", "cells": 6, "density": {"method": "It's an input.", "g_per_cm3": 2.27}, "pressure": {"method": "The static pressure at that density, in r²SCAN+rVV10 by our DFT code.", "known_error": "It was within 1.5 GPa of VASP's in 19 films. It depends on the quench, and isn't a prediction of a deposited film's stress.", "gpa": 0.7}, "thermal_conductivity": {"method": "Calculated by the harmonic theory of Allen and Feldman, in r²SCAN+rVV10 without spin, by our plane-wave PAW DFT code. That relaxed each cell's atoms again at its volume, to 0.003 eV/Å, and found its force constants by perturbation theory, at 500 eV and the k-point (¼, ¼, ¼). They were interpolated to 4×4×4 wavevectors, with the long-ranged forces of the Born charges. Those forces are left out in cells 1, 4, 5 and 6, where the filled and empty levels at that k-point, which may be a defect's, lie within 0.5 eV, and the levels there are smeared by 0.05 eV. A mode's diffusivity sums its couplings to the others by the heat flux, and we gave that sum's delta function a Gaussian's standard deviation of 1.1 meV, which is four spacings of the lower half of the modes. The modes have Bose–Einstein statistics, and the structure is frozen at every temperature. Anharmonicity, the long free paths of sound waves, any electrons' heat and a film's interfaces are left out.", "known_error": "It failed its check, and can read far too low. For 17 films of silicon nitride, silicon and carbon at room temperature, it gave a median 0.7 of the measured value, and 0.4 to 1.0 for eight in ten. It told them apart no better than one constant does. Hydrogenated silicon came out at a third of the measured value, and a bulk diamond-like carbon at under a tenth. Three carbon films read 0.8 to 1.5 at room temperature, and 0.4 to 0.9 at 100 K.", "numerical_tests": "In tests on ten networks' cells, more k-points moved the value at 300 K by 1% or less, and the Born charges' forces by up to 3%. Twice the atoms raised silicon's by 11%. VASP's force constants, with our own sum, agreed within about 1% in one cell.", "cautions": ["Some of these results are doubtful; see the notes after them."], "at_300_k_w_per_m_k": 0.73, "its_standard_error_over_the_cells": 0.008, "by_cell_at_300_k_w_per_m_k": {"1": 0.717, "2": 0.758, "3": 0.746, "4": 0.73, "5": 0.725, "6": 0.701}, "thermal_diffusivity_at_300_k_mm2_per_s": 0.428, "by_temperature_w_per_m_k": {"100 K": 0.446, "150 K": 0.58, "200 K": 0.657, "250 K": 0.702, "300 K": 0.73, "400 K": 0.76, "500 K": 0.776, "600 K": 0.785}, "notes_on_the_results": {"cautions": ["In cells 1, 2, 3, 4 and 5, halving or doubling the Gaussian changes the value at 300 K by 11 to 14%.", "In every cell, halving or doubling the Gaussian changes the value at 100 K by 12 to 21%."]}}, "minimum_thermal_conductivity": {"method": "Cahill and Pohl's formula, for comparison, with the speeds of sound from Voigt's averages of VASP's r²SCAN+rVV10 elastic constants. For those a learned potential proposed how the ions follow a strain.", "known_error": "For 17 films, the value at 300 K was a median 0.75 of the measured one, and 0.55 to 1.5 for eight in ten. It told them apart no better than one constant does.", "longitudinal_and_transverse_speeds_km_per_s": [7.63, 4.43], "at_300_k_w_per_m_k": 1.1, "at_high_temperature_w_per_m_k": 1.3}, "thermodynamics": {"method": "Our harmonic sums over the same r²SCAN+rVV10 modes of our DFT code, at constant volume.", "known_error": "They weren't checked against measurements. They leave out anharmonicity, expansion, the glass transition and the configurational entropy.", "heat_capacity_j_per_g_k": {"100 K": 0.302, "150 K": 0.472, "200 K": 0.6, "250 K": 0.689, "300 K": 0.751, "400 K": 0.825, "500 K": 0.867, "600 K": 0.892}, "vibrational_entropy_at_300_k_j_per_k_and_mole_of_atoms": 19.5, "zero_point_energy_mev_per_atom": 71.3}, "vibrations": {"method": "Our sums over the same harmonic r²SCAN+rVV10 modes and Allen–Feldman diffusivities of our DFT code, with the cells pooled. A participation ratio is 1 where all atoms share a mode's energy equally.", "known_error": "They weren't checked against measurements. In four cells of various glasses, VASP's wavenumbers agreed within about 5 cm⁻¹ (root mean square). So small a cell describes the lowest band poorly, and overstates a localised mode's participation ratio.", "columns": ["per cent of the modes", "their mean diffusivity in mm²/s", "per cent of the conductivity at 300 K", "their mean participation ratio at Γ", "per cent of the infrared intensity at Γ, by the Born charges of cells 2 and 3"], "by_wavenumber_per_cm": {"0 to 100": [4.3, 1.559, 20.1, 0.48, 0.7], "100 to 200": [27.3, 0.549, 43.6, 0.53, 3.8], "200 to 300": [10.2, 0.646, 17.7, 0.42, 3.0], "300 to 400": [16.0, 0.311, 12.0, 0.42, 4.5], "400 to 500": [25.9, 0.112, 6.1, 0.34, 6.0], "500 to 600": [8.8, 0.03, 0.5, 0.12, 10.9], "600 to 700": [3.7, 0.009, 0.0, 0.02, 36.1], "700 to 800": [0.6, 0.001, 0.0, 0.01, 7.1], "800 to 900": [0.2, 0.0, 0.0, 0.02, 1.0], "1000 to 1100": [0.1, 0.0, 0.0, 0.01, 0.0], "1600 to 1700": [0.1, 0.0, 0.0, 0.01, 0.0], "1800 to 1900": [0.1, 0.0, 0.0, 0.01, 0.0], "1900 to 2000": [0.1, 0.001, 0.0, 0.01, 3.6], "2000 to 2100": [1.3, 0.001, 0.0, 0.01, 6.2], "2100 to 2200": [1.5, 0.002, 0.0, 0.01, 17.0]}}, "run_times": ["r²SCAN+rVV10 relaxation, perturbation theory and Allen–Feldman sums in our DFT code, 4 runs (108 to 110 atoms): 1,598 to 1,807 s each on 16 vCPUs (AMD EPYC).", "r²SCAN+rVV10 relaxation, perturbation theory with a field and Allen–Feldman sums in our DFT code, 2 runs (109 to 110 atoms): 1,846 to 1,919 s each on 16 vCPUs (AMD EPYC)."]}